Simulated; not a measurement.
{"formula": "La4InGe2", "space_group": "I-42d", "property": "Bader charges", "method": {"name": "r²SCAN, with Bader's analysis of the density", "program": "our DFT code", "known_error": "In our tests on over 100 crystals, our DFT code's and VASP's mean charges of an element differed by 0.01 e in the median, and by about 0.3 e at most, in perchlorates, where our DFT code's match a calculation with all the electrons."}, "notes": ["A Bader charge is not an oxidation state: in a salt it's usually smaller, and in an alloy it also counts how the atoms share the space.", "Our own script averages the atoms' charges, and gives any maximum of the density on a bond between two like atoms of a non-metal or metalloid to those atoms.", "Electrons between the atoms, as in an electride, count as an atom's unless the density has a maximum there."], "structure": {"cell": {"a": 9.505, "c": 9.551}, "sites": [["La", "16e", 0.0713, 0.1747, 0.314], ["In", "4a", 0, 0, 0], ["Ge", "8d", 0.3724, 0.25, 0.125]], "relaxed_in": "r²SCAN", "starting_structure": "a calculated one from the Alexandria database"}, "values": {"mean_charges_e": {"La": 1.32, "In": -1.59, "Ge": -1.84}, "mean_basin_volumes_Å3": {"La": 25.9, "In": 40.1, "Ge": 36.1}}, "ground_state": {"method": "r²SCAN", "program": "our DFT code", "energy_above_hull_meV_per_atom": 72, "magnetic_order": "none"}, "run_times": {"this_property": ["Our DFT code, r²SCAN single point with Bader charges (14 atoms, 6×6×6 k-mesh): 93 s on 4 vCPUs (Intel Xeon)."]}}